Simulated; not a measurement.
{"formula": "C4H14Li2O12P4", "space_group": "C2/c", "property": "Bader charges", "method": {"name": "r²SCAN+rVV10, with Bader's analysis of the density", "program": "our DFT code", "known_error": "In our tests on over 100 crystals, our DFT code's and VASP's mean charges of an element differed by 0.01 e in the median, and by about 0.3 e at most, in perchlorates, where our DFT code's match a calculation with all the electrons."}, "notes": ["Sites are numbered by element in the order of the structure's list, and are given only where an element's atoms differ by 0.05 e or more.", "A Bader charge is not an oxidation state: in a salt it's usually smaller, and in an alloy it also counts how the atoms share the space.", "Our own script averages the atoms' charges, and gives any maximum of the density on a bond between two like atoms of a non-metal or metalloid to those atoms.", "The remaining notes are on the crystal's structure and ground state.", "Another structure of this formula may hold other molecules, as an isomer does, and then isn't a form of the same compound.", "The gap in r²SCAN+rVV10 is typically 20 to 30% too narrow, by our tests."], "caution": "The crystal's structure or ground state is in some doubt; see the notes after the results.", "structure": {"cell": {"a": 16.465, "b": 8.95, "c": 4.763, "beta": 107.18}, "sites": [["Li", "4e", 0, 0.0046, 0.25], ["H", "4e", 0, 0.6451, 0.25], ["H", "8f", 0.1134, 0.3475, 0.4699], ["H", "8f", 0.2017, 0.132, 0.7775], ["H", "8f", 0.246, 0.1013, 0.1584], ["C", "8f", 0.2186, 0.1862, 0.9927], ["P", "8f", 0.1207, 0.2448, 0.0499], ["O", "8f", 0.0664, 0.113, 0.0712], ["O", "8f", 0.076, 0.3512, 0.7956], ["O", "8f", 0.1517, 0.3341, 0.3478]], "relaxed_in": "r²SCAN+rVV10", "starting_structure": "a measured one from the Crystallography Open Database"}, "values": {"mean_charges_e": {"Li": 0.9, "H": 0.32, "C": -0.69, "P": 3.67, "O": -1.52}, "charges_of_unlike_sites_e": {"H1": 0.66, "H2": 0.66, "H3": 0.07, "H4": 0.07, "O1": -1.6, "O2": -1.5, "O3": -1.46}, "mean_basin_volumes_Å3": {"Li": 2.8, "H": 4.2, "C": 10.4, "P": 3.5, "O": 17.7}}, "ground_state": {"method": "r²SCAN+rVV10", "program": "our DFT code", "energy_above_hull_meV_per_atom": 44, "magnetic_order": "none"}, "notes_on_the_results": {"notes": ["The remaining notes are on the crystal's structure and ground state.", "The crystal's relaxation moved far from the starting structure.", "Its cell's c ends 12% shorter than in the measured structure from which it began, which is beyond the usual error.", "Another structure of this formula, in space group C2/c too but with its atoms arranged differently, lies 16 meV per atom below the crystal."]}, "run_times": {"this_property": ["Our DFT code, r²SCAN+rVV10 single point with Bader charges (36 atoms, 135 k-points): 19 s on 16 vCPUs (AMD EPYC)."]}}